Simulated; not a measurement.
{"formula": "BaSrS2", "space_group": "P4/nmm", "property": "electric field gradients and quadrupole couplings", "method": {"name": "r²SCAN+rVV10", "program": "dft", "known_error": "In our tests on 74 crystals, 83 quadrupole couplings of various elements lay typically 10% from the measured ones, and within 25% four times in five, though small ones can be far off."}, "notes": ["The gradients are for atoms at rest. Vzz is the tensor's principal value of largest size. A coupling is the size of eQVzz/h, for the isotope's tabulated quadrupole moment Q (Stone, IAEA, INDC(NDS)-0833, 2021). A site's number counts its element's sites in the structure's order.", "The remaining notes are on the crystal's structure and ground state.", "The gap in r²SCAN+rVV10 is typically 20 to 30% too narrow, by our tests."], "caution": "The crystal's structure or ground state is in some doubt; see the notes after the results.", "values": {"sites": {"Ba": {"Vzz_1e21_V_per_m2": 3.44, "asymmetry": 0.0, "isotope": "137Ba", "quadrupole_coupling_size_MHz": 19.6, "highest_NQR_line_MHz": 9.82}, "Sr": {"Vzz_1e21_V_per_m2": -2.66, "asymmetry": 0.0, "isotope": "87Sr", "quadrupole_coupling_size_MHz": 19.6, "highest_NQR_line_MHz": 3.27}, "S1": {"Vzz_1e21_V_per_m2": -1.82, "asymmetry": 0.0, "Vzz_axis": "along c (along its bonds to Ba and Sr)", "isotope": "33S", "quadrupole_coupling_size_MHz": 3.06, "highest_NQR_line_MHz": 1.53}, "S2": {"Vzz_1e21_V_per_m2": 1.68, "asymmetry": 0.0, "Vzz_axis": "along c (along its bonds to Ba and Sr)", "isotope": "33S", "quadrupole_coupling_size_MHz": 2.82, "highest_NQR_line_MHz": 1.41}}}, "structure": {"origin_choice": 2, "cell": {"a": 4.404, "c": 12.399}, "sites": [["Ba", "2c", 0.25, 0.25, 0.1291], ["Sr", "2c", 0.25, 0.25, 0.6209], ["S", "2c", 0.25, 0.25, 0.3815], ["S", "2c", 0.25, 0.25, 0.8672]], "relaxed_in": "r²SCAN+rVV10", "starting_structure": "a calculated one from the Open Quantum Materials Database"}, "ground_state": {"method": "r²SCAN+rVV10", "program": "dft", "energy_above_hull_meV_per_atom": 25, "magnetic_order": "none"}, "notes_on_the_results": {"notes": ["By Löwdin's projections, S1's p orbital along the axis of Vzz holds 1.62 electrons, and the two across it 1.62 each on average; S2's p orbital along the axis of Vzz holds 1.61 electrons, and the two across it 1.61 each on average. These counts move charge from anions to cations, so they compare only between sites with like neighbours, and to about 0.03 electron. In our tests an imbalance of under 0.2 electron followed the gradient poorly.", "The remaining notes are on the crystal's structure and ground state.", "Another structure of this formula, one from Alexandria in space group R-3m, lies 12 meV per atom below the crystal."]}, "run_times": {"this_property": ["r²SCAN+rVV10 single point with electric field gradients (8 atoms, 144 k-points): 12 s on 4 vCPUs (AMD EPYC).", "r²SCAN+rVV10 single point (8 atoms, 144 k-points): 13 s on 4 vCPUs (AMD EPYC).", "Together these used 1.7 vCPU-minutes."]}}